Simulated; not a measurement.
{"formula": "KCu2InCl6", "space_group": "R-3", "property": "electric field gradients and quadrupole couplings", "method": {"name": "r²SCAN+rVV10", "program": "dft", "known_error": "In our tests on 74 crystals, 83 quadrupole couplings of various elements lay typically 10% from the measured ones, and within 25% four times in five, though small ones can be far off."}, "notes": ["The gradients are for atoms at rest. Vzz is the tensor's principal value of largest size. A coupling is the size of eQVzz/h, for the isotope's tabulated quadrupole moment Q (Stone, IAEA, INDC(NDS)-0833, 2021).", "Spin–orbit coupling is left out, which can move the gradients at and beside In. In our tests it moved some heavy elements' by next to nothing, and Bi's in Bi₂Se₃ by over half.", "The remaining notes are on the crystal's structure and ground state.", "r²SCAN binds monovalent Cu in halides too weakly against divalent Cu and the metal, by 0.3 to 0.5 eV for each Cu atom in our tests against measurement. So it makes the real CuCl, CuBr and CuI unstable, and halides with less Cu too stable.", "r²SCAN+rVV10 puts Cu's and Ag's filled d levels too high, so such a compound's gap is typically 1 to 2 eV too narrow, and can close."], "caution": "Some of these results are doubtful; see the notes after them.", "values": {"sites": {"K": {"Vzz_1e21_V_per_m2": -0.49, "asymmetry": 0.0, "isotope": "39K", "quadrupole_coupling_size_MHz": 0.708, "highest_NQR_line_MHz": 0.354}, "Cu": {"Vzz_1e21_V_per_m2": 10.4, "asymmetry": 0.0, "Vzz_axis": "along c", "isotope": "63Cu", "quadrupole_coupling_size_MHz": 55.1, "highest_NQR_line_MHz": 27.5}, "In": {"Vzz_1e21_V_per_m2": 0.116, "asymmetry": 0.0, "isotope": "115In", "quadrupole_coupling_size_MHz": 2.16, "highest_NQR_line_MHz": 0.36}, "Cl": {"Vzz_1e21_V_per_m2": 11.3, "asymmetry": 0.81, "isotope": "35Cl", "quadrupole_coupling_size_MHz": 22.3, "highest_NQR_line_MHz": 12.3}}}, "structure": {"cell": {"a": 6.711, "c": 19.661}, "sites": [["K", "3a", 0, 0, 0], ["Cu", "6c", 0, 0, 0.2312], ["In", "3b", 0, 0, 0.5], ["Cl", "18f", 0.0129, 0.3698, 0.0925]], "relaxed_in": "r²SCAN+rVV10", "starting_structure": "a calculated one from the Alexandria database"}, "ground_state": {"method": "r²SCAN+rVV10", "program": "dft", "energy_above_hull_meV_per_atom": 49, "magnetic_order": "none"}, "notes_on_the_results": {"notes": ["By Löwdin's projections, Cu's d orbitals hold 9.86 electrons, and dxy + dx²−y² − (dxz + dyz)/2 − dz² is −0.01, with z along the axis of Vzz. These counts move charge from anions to cations, so they compare only between sites with like neighbours, and to about 0.03 electron. A positive imbalance makes Vzz more positive, but uneven p orbitals, which aren't counted, often outweigh it.", "Where the asymmetry is near 1, Vzz's sign and axis say little."]}, "run_times": {"this_property": ["r²SCAN+rVV10 single point with electric field gradients (10 atoms, 196 k-points): 41 s on 4 vCPUs (Intel Xeon).", "r²SCAN+rVV10 single point (10 atoms, 196 k-points): 49 s on 4 vCPUs (Intel Xeon).", "Together these used 6.0 vCPU-minutes."]}}